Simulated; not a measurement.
{"formula": "In3AsSe3", "space_group": "Cm", "property": "point defect", "of": {"defect": "I on Se's site", "site": ["Se", "2a", 0.1847, 0, 0.0887]}, "method": {"name": "r²SCAN+rVV10 supercell at one k-point, searched from several starting structures in PBEsol, corrected for its size, and set against HSE06's band edges", "program": "VASP 6.6.1, with our DFT code for the band edges and the permittivity, and pydefect 0.10.1 for the correction", "known_error": "Twenty donors' levels were 0.15 eV from measured ones on average, but the seven deeper than 0.1 eV were 0.4 off and the worst 1.4; formation energies were 0.5 eV off for Schottky and Frenkel pairs, nearly all in halides, and a like calculation of neutral oxygen vacancies was 0.8 eV off."}, "notes": ["Only the nearest neighbours are listed, so longer bonds may be left out."], "caution": "Some of these results are doubtful; see the notes after them.", "structure": {"cell": {"a": 13.842, "b": 4.151, "c": 7.222, "beta": 100.05}, "sites": [["In", "2a", 0, 0, 0], ["In", "2a", 0.2285, 0, 0.7639], ["In", "2a", 0.488, 0, 0.4961], ["As", "2a", 0.4215, 0, 0.8107], ["Se", "2a", 0.1847, 0, 0.0887], ["Se", "2a", 0.6791, 0, 0.5337], ["Se", "2a", 0.9121, 0, 0.2988]], "relaxed_in": "r²SCAN+rVV10", "starting_structure": "a calculated one from the Materials Project"}, "values": {"host_band_gap_eV": 0.91, "stable_charges": [1, 0], "transition_levels": [{"charges": "+1/0", "above_valence_band_eV": 0.89, "below_conduction_band_eV": 0.01, "kind": "shallow donor"}], "formation_energy_with_fermi_level_at_valence_band_top_eV": {"+1": -0.13, "0": 0.76, "-1": 2.4}, "formation_energy_with_fermi_level_in_mid_gap_eV": 0.32, "growth_for_these_energies": {"favours_the_defect": "most", "chemical_potentials_from_elements_at_0_K_eV": {"I": -1.06, "Se": -0.75}, "in_equilibrium_with": ["the phases into which the crystal would decompose, in its place", "I₂ gas at 1000 K and 1 bar", "solid In₂Se₃ (structure by analogy)", "solid InSe from the Materials Project"]}}, "ground_state": {"method": "r²SCAN+rVV10", "program": "our DFT code", "energy_above_hull_meV_per_atom": 18, "magnetic_order": "none"}, "notes_on_the_results": {"notes": ["Charges from +3 to −1 were calculated, in a supercell of 56 atoms whose images lie 11.0 Å apart. There, at one mean-value k-point, away from Γ, VASP relaxed 18 defect structures with PBEsol, and then, with r²SCAN+rVV10, the best at each charge that the defect held. A relaxation stops, often at its first step in the second functional, once it is predicted to gain under 4 meV more in the first or 8 meV in the second, and that gain is counted. One that runs out of steps may have up to 50 meV left. The size correction (after Kumagai and Oba) uses a static permittivity of 10.1 to 16.7 by axis, from our DFT code's perturbation theory with r²SCAN. That functional gives this crystal a direct gap of only 0.50 eV, so the permittivity is a rough one, from a coarse k-mesh that avoids the points of high symmetry. Of three sites it is on the one that is lowest at a charge of +1, by 0.58 and 0.70 eV in PBEsol. Its other charges were started only there, and on another site its levels may differ.", "Aligned by the mean electrostatic potential, HSE06's valence-band top lies 0.29 eV below r²SCAN+rVV10's, and its conduction-band bottom 0.19 eV above r²SCAN+rVV10's, whose gap is 0.43 eV with the supercell's settings. Unless it is said below, a deep level stays put while those edges move, so its depth changes by that edge's shift.", "The level (+1/0) is shallow: no deeper state of its electron was found by a search that began in PBEsol, and a hydrogen-like model with a calculated band mass of 0.12 free-electron masses binds it by roughly 0.011 eV. No negative state was found to be stable in the gap (though the crossing (+1/−1) lies only 0.36 eV inside the conduction band).", "At a charge of +1, it has 2 In at 2.83 Å, where Se had 2 In at 2.52 Å.", "At a charge of −1 it or the atoms near it can rearrange, but the best such structure that was found misses being stable by 0.74 eV where it comes nearest: it has 2 In at 2.87 to 3.33 Å and 4 Se at 3.45 to 3.49 Å, where Se had 2 In at 2.52 Å, and lies 0.9 Å off the site.", "These energies put the crystal 18 meV per atom above its competing phases of other formulas, which is within the functional's error, so it is taken as level with them, which narrows the chemical potentials' range or fixes them.", "I₂ is taken as no richer than at 1000 K and 1 bar, and all else is at 0 K. With the Fermi level less than 0.13 eV above the valence-band top its energy is below zero, so it would form until it had pushed the Fermi level back.", "The remaining notes are on the crystal's structure and ground state.", "In r²SCAN+rVV10, a gap as narrow as this crystal's is often half the real one, or less."]}, "run_times": {"this_property": ["Our DFT code, r²SCAN single point, 2 runs (7 atoms): 6 s (48 k-points) and 22 s (200 k-points) on 4 vCPUs (Intel Xeon).", "Our DFT code, r²SCAN single point with band energies, 3 runs (7 atoms): from 18 s (120 k-points, bands at 16 k-points) to 27 s (120 k-points, bands at 194 k-points) on 4 vCPUs, summing to 69 s.", "Our DFT code, HSE06 single point with band energies (7 atoms, 80 k-points, bands at 1 k-point): 2.5 min on 16 vCPUs (AMD EPYC).", "Our DFT code, r²SCAN DFPT permittivity and Born charges with their ground state (7 atoms, 48 k-points): 6.0 min on 4 vCPUs (Intel Xeon Platinum 8488C).", "Our DFT code, r²SCAN DFPT Γ-point phonons with their ground state (7 atoms, 48 k-points): 37 min on 4 vCPUs (Intel Xeon).", "pydefect, finite-size charge corrections, 18 runs: 2 to 3 s each on 4 vCPUs (AMD EPYC), summing to 37 s.", "Its runs, timed or not, include those on the perfect crystal, and any on an element, but not those behind its hull of competing phases."]}}